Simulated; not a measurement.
{"material": "amorphous Si₅₃B₄₇ at 2.150 g/cm³", "family": "covalent amorphous films", "design": {"base": "B", "second": "Si", "second_percent": 53, "third": null, "third_percent": 0, "fourth": null, "fourth_percent": 0, "packing": 91}, "nominal_atomic_percent": {"B": 47.0, "Si": 53.0}, "method": "One cell of this glass, which learned potentials quenched from the melt and DFT then relaxed. One cell's values scatter about the glass's. Springs hindered gas molecules from forming while it was hot, and where there is Si they also hinder any O from bonding to C or H. The density is an input. So fast a quench leaves far more dangling bonds than a real film has, and the composition may really crystallise or unmix. VASP then calculated the cells in r²SCAN+rVV10 at one k-point, without spin. A cell counts as relaxed if no force is over 0.15 eV/Å. A learned potential proposes how the ions follow a strain or a field, and directions in which it slides are pinned. That can leave one cell's modulus a fifth too high. The moduli are Voigt's averages, an upper bound. Neighbours are counted within 0.4 Å of the sum of their covalent radii but not across four-membered rings, and their means are over the atoms other than hydrogen. The mean bond length averages each kind of bond's median, and leaves out bonds to hydrogen. The formation energy is from the elements' crystals and molecules, whose runs had their own cutoff and k-meshes, with no correction. The electrons' responses are plain r²SCAN's. The spectrum is of independent electrons on a finer mesh, with the empty bands raised by HSE06's shift. The index is at 633 nm, from ε∞ in a finite field, with that spectrum's dispersion. A defect's absorption can pull a cell's index below √ε∞.", "check_against_measurements": {"summary": "Against measurements on deposited films, at their measured densities, this method's mean error, and its root-mean-square error in a change, were: Young's modulus 15% high and 31% (9 cases, and 4 with no value); index 31% high and 76% (10 cases, and 7 with no value); dielectric constant κ 4% low and 23% (13 cases, and 1 with no value). Over amorphous materials of all sorts, they were 1% high and 2% for 50 bond lengths, and 1% high and 13% for 53 coordination numbers. The index did no better than predicting no change. No formation energy or thermal conductivity was compared.", "properties": {"Young's modulus": {"bar": "missed, with an error in a change of 31%, against a bar of 22% and 143% for predicting no change", "least_change_taken_as_resolved": "37%"}, "dielectric constant κ": {"bar": "missed, with an error in a change of 23%, against a bar of 15% and 40% for predicting no change", "least_change_taken_as_resolved": "27%"}, "mean bond length": {"bar": "missed, with an error in a change of 2.7% among films, against a bar of 2% and 22% for predicting no change", "least_change_taken_as_resolved": "4%"}, "mean coordination number": {"bar": "missed, with an error in a change of 13% (15% among films), against a bar of 10% and 69% for predicting no change", "least_change_taken_as_resolved": "17%"}}, "failed": {"refractive index": "an error in a change of 76%, against a bar of 3.5% and 18% for predicting no change"}}, "atoms_in_the_cell": {"B": 46, "Si": 52}, "density_g_per_cm3": 2.15, "youngs_modulus_gpa": 140.488, "mean_coordination": 4.939, "mean_bond_length_angstrom": 2.065, "formation_energy_ev_per_atom": 0.293, "pressure_gpa": -4.81, "bulk_modulus_gpa": 78.08, "shear_modulus_gpa": 58.531, "electronic_dielectric_constant": 14.364, "hse06_gap_between_levels_at_gamma_ev": 0.723, "failures": [], "structure_from_the_learned_potential": {"cubic_cell_side_angstrom": 11.478, "positions_angstrom": {"B": [[3.304, 5.617, 5.718], [1.996, 3.296, 10.032], [2.161, 2.912, 6.547], [7.653, 2.976, 3.906], [9.988, 4.964, 7.18], [6.771, 1.71, 7.475], [1.218, 4.25, 11.316], [1.788, 3.719, 1.373], [0.51, 0.436, 10.775], [3.587, 2.13, 5.59], [8.311, 4.646, 4.334], [4.599, 4.834, 4.704], [10.26, 1.949, 6.761], [11.135, 9.444, 4.97], [2.879, 4.654, 7.085], [9.914, 0.863, 5.445], [5.4, 5.962, 3.571], [2.809, 2.259, 1.22], [9.424, 0.373, 7.04], [0.25, 3.314, 10.226], [10.923, 1.869, 10.677], [2.125, 0.644, 10.18], [10.464, 2.489, 4.828], [2.915, 3.542, 0.025], [3.919, 3.202, 4.221], [5.047, 3.298, 5.545], [7.459, 3.258, 7.182], [7.733, 0.276, 7.411], [1.092, 2.126, 1.818], [3.056, 1.821, 11.02], [2.263, 2.996, 4.818], [9.199, 3.399, 6.967], [4.708, 4.812, 6.534], [8.607, 1.84, 7.977], [1.803, 4.492, 5.734], [2.853, 4.592, 4.322], [4.003, 0.742, 9.983], [6.58, 2.592, 5.725], [1.779, 0.754, 0.662], [11.415, 1.286, 0.795], [8.428, 11.345, 5.585], [0.877, 1.791, 9.519], [9.683, 4.137, 5.411], [9.46, 3.515, 3.724], [7.917, 3.704, 5.642], [0.023, 3.203, 0.76]], "Si": [[2.268, 10.662, 1.924], [8.02, 10.226, 1.422], [8.507, 8.377, 2.993], [3.798, 8.898, 1.391], [6.111, 5.162, 1.676], [8.604, 8.617, 7.39], [0.708, 1.737, 7.475], [10.202, 4.294, 1.981], [3.811, 7.112, 3.005], [0.081, 0.009, 4.745], [3.385, 6.512, 10.218], [10.64, 7.997, 2.031], [0.118, 10.007, 2.83], [7.321, 10.263, 8.742], [3.056, 10.489, 9.143], [8.417, 5.066, 0.595], [5.634, 10.454, 1.35], [2.898, 7.593, 5.265], [2.198, 4.944, 8.861], [3.125, 9.825, 6.695], [10.908, 7.913, 11.109], [8.675, 10.721, 10.633], [4.21, 0.126, 5.444], [9.01, 1.598, 10.063], [8.949, 1.411, 3.772], [4.317, 2.174, 2.553], [0.025, 6.095, 3.101], [2.152, 5.328, 2.636], [5.235, 1.925, 8.88], [9.061, 9.446, 5.155], [0.809, 2.072, 3.858], [0.911, 10.596, 6.724], [9.462, 6.223, 10.178], [4.488, 4.859, 11.401], [10.913, 10.192, 10.237], [8.553, 6.294, 7.93], [5.331, 10.593, 10.322], [10.396, 10.2, 7.928], [6.513, 0.559, 5.727], [6.508, 2.908, 2.154], [7.597, 2.964, 11.413], [5.982, 3.871, 9.923], [4.037, 3.027, 7.352], [11.46, 5.462, 5.768], [10.0, 0.207, 1.999], [7.325, 6.305, 3.601], [4.199, 11.41, 3.072], [11.107, 4.833, 9.005], [6.482, 4.948, 7.809], [3.744, 8.743, 10.529], [1.125, 6.249, 10.793], [0.548, 7.643, 5.125]]}}, "structure_relaxed_by_dft": {"cubic_cell_side_angstrom": 11.478, "positions_angstrom": {"B": [[3.296, 5.612, 5.736], [1.974, 3.221, 10.036], [2.173, 2.874, 6.558], [7.608, 3.036, 3.954], [9.925, 4.942, 7.223], [6.759, 1.726, 7.44], [1.203, 4.214, 11.343], [1.842, 3.731, 1.378], [0.487, 0.428, 10.719], [3.596, 2.123, 5.568], [8.308, 4.69, 4.394], [4.596, 4.837, 4.707], [10.289, 1.951, 6.722], [11.131, 9.389, 4.962], [2.895, 4.639, 7.115], [9.937, 0.859, 5.413], [5.406, 5.998, 3.614], [2.825, 2.293, 1.258], [9.441, 0.36, 7.024], [0.224, 3.297, 10.259], [10.874, 1.809, 10.665], [2.118, 0.693, 10.27], [10.502, 2.486, 4.84], [2.924, 3.528, 0.023], [3.913, 3.221, 4.215], [5.049, 3.3, 5.535], [7.433, 3.275, 7.21], [7.758, 0.283, 7.378], [1.102, 2.109, 1.814], [3.087, 1.801, 11.049], [2.261, 2.982, 4.818], [9.17, 3.396, 7.009], [4.703, 4.801, 6.557], [8.63, 1.876, 7.927], [1.811, 4.466, 5.765], [2.824, 4.598, 4.329], [4.028, 0.74, 9.984], [6.589, 2.612, 5.683], [1.814, 0.798, 0.686], [11.371, 1.323, 0.807], [8.432, 11.343, 5.549], [0.786, 1.778, 9.523], [9.697, 4.105, 5.482], [9.435, 3.546, 3.785], [7.888, 3.755, 5.663], [0.01, 3.2, 0.775]], "Si": [[2.311, 10.655, 1.904], [8.041, 10.218, 1.38], [8.51, 8.367, 2.955], [3.826, 8.871, 1.375], [6.11, 5.193, 1.697], [8.606, 8.598, 7.353], [0.704, 1.709, 7.475], [10.193, 4.326, 2.001], [3.817, 7.121, 3.0], [0.07, 11.453, 4.678], [3.381, 6.499, 10.2], [10.641, 8.013, 1.975], [0.14, 10.012, 2.773], [7.317, 10.238, 8.694], [3.087, 10.511, 9.135], [8.426, 5.1, 0.599], [5.651, 10.4, 1.381], [2.873, 7.577, 5.255], [2.147, 4.913, 8.886], [3.111, 9.812, 6.646], [10.936, 7.925, 11.068], [8.645, 10.706, 10.583], [4.211, 0.11, 5.409], [8.962, 1.597, 10.044], [8.935, 1.437, 3.774], [4.347, 2.196, 2.554], [0.07, 6.141, 3.012], [2.188, 5.352, 2.605], [5.244, 1.917, 8.866], [9.052, 9.424, 5.117], [0.815, 2.067, 3.839], [0.901, 10.609, 6.689], [9.465, 6.25, 10.167], [4.496, 4.863, 11.407], [10.905, 10.197, 10.212], [8.511, 6.304, 7.935], [5.337, 10.586, 10.327], [10.403, 10.178, 7.903], [6.515, 0.567, 5.723], [6.524, 2.933, 2.137], [7.621, 2.993, 11.417], [5.991, 3.877, 9.939], [4.052, 3.001, 7.326], [11.478, 5.44, 5.973], [9.988, 0.218, 1.999], [7.33, 6.347, 3.653], [4.239, 11.427, 3.053], [11.093, 4.821, 9.029], [6.46, 4.969, 7.852], [3.709, 8.745, 10.511], [1.198, 6.264, 10.913], [0.509, 7.552, 5.086]]}}, "run_times": ["melt and quenches on learned NEPs in LAMMPS, and an anneal on PET-MAD-S 1.6, 6 runs (98 to 102 atoms): 4,893 to 5,817 s each on 4 vCPUs (AMD EPYC).", "r²SCAN+rVV10 relaxation in VASP, 6 runs (98 to 102 atoms): 271 to 892 s each on 16 vCPUs (AMD EPYC, Intel Xeon).", "r²SCAN response to a field in VASP (98 atoms): 571 s on 16 vCPUs (Intel Xeon).", "r²SCAN+rVV10 force constants in VASP (98 atoms): 341 s on 16 vCPUs (Intel Xeon).", "r²SCAN+rVV10 elastic constants in VASP, 6 runs (98 to 102 atoms): 640 to 1,006 s each on 16 vCPUs (AMD EPYC, Intel Xeon).", "HSE06 levels in VASP, 4 runs (98 to 102 atoms): 50 to 81 s each on 16 vCPUs (AMD EPYC, Intel Xeon).", "r²SCAN optical spectrum in VASP, 4 runs (98 to 102 atoms): 179 to 299 s each on 16 vCPUs (AMD EPYC, Intel Xeon).", "r²SCAN response to a field in VASP, with no result, 3 runs: 26 to 53 s each on 16 vCPUs (AMD EPYC, Intel Xeon)."]}